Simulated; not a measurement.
{"material": "amorphous Ca₀.₉Zn₀.₁O₁ on Si", "family": "amorphous insulators on silicon, germanium and other cubic channels", "design": {"channel": "Si", "host": "Ca", "guest": "Zn", "share": 0.1, "nitrogen": 0}, "what": "one periodic stack of amorphous Ca₀.₉Zn₀.₁O₁ and Si(001), with two interfaces", "formula": "Ca57Zn6O79Si88", "method": "A stack is periodic, with two abrupt interfaces on Si(001), and has no native oxide, interlayer, hydrogen or fixed charge. The insulator has just enough extra anions to take the electrons of the faces' cut bonds. The insulator was melted and quenched between the faces by the learned potential PET-MAD, with every mass set to 25 u, under restraints that keep the channel whole, its back bonds free of anions, the anions apart and the film unpolarised. Then r²SCAN relaxed it for up to about eight steps at one k-point, with the channel's inner planes held, and lined up the two sides by the potentials at their atoms. The insulator's edges are medians over 6 cells of the glass alone, which PET-MAD quenched and r²SCAN relaxed. They are from PBE0 with 1/ε∞ of exact exchange, in one snapshot of PET-MAD's zero-point and 300 K vibrations. The channel's edges are HSE06's at r²SCAN's lattice, with the valence edge raised as spin–orbit coupling raises r²SCAN's. The code is our DFT code, but for the channel's lattice and spin–orbit shift and the glass's ε∞, which are VASP's.", "check_against_measurements": {"summary": "This method failed its check, against internal photoemission from one group on 12 channels and photoemission from seven groups on silicon. Between channels, a change in the insulator's conduction edge over the channel's valence edge was 0.68 eV off (root mean square), where 0.5 was allowed and predicting no change gives 0.70. A change of insulator was 0.69 eV off for electrons, against 0.64, and 0.87 for holes, against 0.92. Without silica, both were about twice as far off as predicting no change. Against internal photoemission, the conduction edges of insulators other than silica lay 0.5 eV too low on silicon, on average, and 0.5 eV too high on germanium. Barriers for holes were 0.7 eV too high on average, and Al₂O₃'s and HfO₂'s on silicon 0.9 to 2.3 eV too high. Nine of the alloy channels weren't compared, SiGe among them. The channel's gap, which the barrier for electrons subtracts, is unchecked, as are the density, the permittivity and the bonds.", "properties": {}}, "caveats": ["The potential feels no long-range field, and it sets where the ions near the interface end up, and so the interface's dipole. Melting eight pairs again in r²SCAN moved their mean barriers by up to 0.7 eV, and the standard errors leave that out.", "A stack has a gap if r²SCAN gives it over 0.3 eV at its one k-point. The others are averaged in, and the mean is unsound if they are the majority.", "By our own rule, a cell is partly crystallised if its cations' strongest Bragg peak is over half a perfect crystal's. Glassy ones have 0.15 to 0.4 of it, and some lie between.", "The hybrid's gaps of these glasses can miss those of real films by about 2 eV either way. Silica's is 9.9 eV against a measured 8.9 (Afanas'ev and Stesmans, 2000)."], "this_stack": {"electron_barrier_ev": 0.782, "hole_barrier_ev": 2.898, "r2scan_gap_at_one_k_point_ev": 1.083}, "mean_of_all_stacks": {"electron_barrier_ev": 0.999, "hole_barrier_ev": 2.68, "percent_with_a_gap": 100.0}, "partly_crystallised": false, "strongest_bragg_peak_of_the_cations": 0.334, "mean_atom_of_the_channel_faces": {"bonds_to_insulator_anions": 2.0, "bonds_to_insulator_cations": 0.0, "bonds_along_the_face": 0.0, "share_with_under_four_bonds": 0.0}, "largest_force_left_ev_angstrom": 0.12, "quench_ps": 14.1, "structure_from_learned_potential": {"lattice_angstrom": [[10.88, 0.0, 0.0], [0.0, 10.88, 0.0], [0.0, 0.0, 35.477]], "sites_fractional": [["Si", 0.9664, 0.9935, 0.3865], ["Si", 0.2698, 0.2741, 0.3866], ["Si", 0.0187, 0.5272, 0.3877], ["Si", 0.233, 0.7284, 0.3853], ["Si", 0.5257, 0.0271, 0.3866], ["Si", 0.7306, 0.2377, 0.3799], ["Si", 0.4764, 0.4841, 0.3844], ["Si", 0.7791, 0.7673, 0.3838], ["Si", 0.1231, 0.3783, 0.3483], ["Si", 0.3775, 0.1295, 0.3481], ["Si", 0.123, 0.882, 0.3505], ["Si", 0.3702, 0.6235, 0.3447], ["Si", 0.6194, 0.3802, 0.345], ["Si", 0.8701, 0.1253, 0.3428], ["Si", 0.626, 0.8754, 0.3473], ["Si", 0.8833, 0.628, 0.3452], ["Si", 0.0018, 0.2521, 0.3077], ["Si", 0.2507, 0.001, 0.3096], ["Si", 0.0058, 0.756, 0.3076], ["Si", 0.2468, 0.4974, 0.3068], ["Si", 0.4986, 0.2507, 0.3068], ["Si", 0.7467, 0.9977, 0.306], ["Si", 0.5001, 0.7506, 0.3079], ["Si", 0.7522, 0.5028, 0.3078], ["Si", 0.125, 0.125, 0.2683], ["Si", 0.375, 0.375, 0.2683], ["Si", 0.125, 0.625, 0.2683], ["Si", 0.375, 0.875, 0.2683], ["Si", 0.625, 0.125, 0.2683], ["Si", 0.875, 0.375, 0.2683], ["Si", 0.625, 0.625, 0.2683], ["Si", 0.875, 0.875, 0.2683], ["Si", 0.0, 0.0, 0.23], ["Si", 0.25, 0.25, 0.23], ["Si", 0.0, 0.5, 0.23], ["Si", 0.25, 0.75, 0.23], ["Si", 0.5, 0.0, 0.23], ["Si", 0.75, 0.25, 0.23], ["Si", 0.5, 0.5, 0.23], ["Si", 0.75, 0.75, 0.23], ["Si", 0.125, 0.375, 0.1917], ["Si", 0.375, 0.125, 0.1917], ["Si", 0.125, 0.875, 0.1917], ["Si", 0.375, 0.625, 0.1917], ["Si", 0.625, 0.375, 0.1917], ["Si", 0.875, 0.125, 0.1917], ["Si", 0.625, 0.875, 0.1917], ["Si", 0.875, 0.625, 0.1917], ["Si", 0.0, 0.25, 0.1533], ["Si", 0.25, 0.0, 0.1533], ["Si", 0.0, 0.75, 0.1533], ["Si", 0.25, 0.5, 0.1533], ["Si", 0.5, 0.25, 0.1533], ["Si", 0.75, 0.0, 0.1533], ["Si", 0.5, 0.75, 0.1533], ["Si", 0.75, 0.5, 0.1533], ["Si", 0.125, 0.125, 0.115], ["Si", 0.375, 0.375, 0.115], ["Si", 0.125, 0.625, 0.115], ["Si", 0.375, 0.875, 0.115], ["Si", 0.625, 0.125, 0.115], ["Si", 0.875, 0.375, 0.115], ["Si", 0.625, 0.625, 0.115], ["Si", 0.875, 0.875, 0.115], ["Si", 0.0019, 0.9985, 0.0776], ["Si", 0.2515, 0.2503, 0.0764], ["Si", 0.0019, 0.4989, 0.075], ["Si", 0.2505, 0.7496, 0.0755], ["Si", 0.5005, 0.0009, 0.0749], ["Si", 0.751, 0.2486, 0.0757], ["Si", 0.4989, 0.4996, 0.0763], ["Si", 0.7499, 0.7511, 0.0773], ["Si", 0.1279, 0.3706, 0.0362], ["Si", 0.3767, 0.1303, 0.0361], ["Si", 0.1256, 0.8782, 0.0379], ["Si", 0.3742, 0.623, 0.0364], ["Si", 0.6251, 0.375, 0.0377], ["Si", 0.8791, 0.12, 0.0387], ["Si", 0.63, 0.8751, 0.037], ["Si", 0.875, 0.6296, 0.0387], ["Si", 0.0211, 0.2216, 0.9997], ["Si", 0.2325, 0.0208, 0.9989], ["Si", 0.9804, 0.7724, 0.0001], ["Si", 0.2692, 0.4771, 0.9968], ["Si", 0.4851, 0.2741, 0.9961], ["Si", 0.7763, 0.9819, 0.9981], ["Si", 0.5244, 0.7278, 0.9997], ["Si", 0.7325, 0.5219, 0.0016], ["Zn", 0.1772, 0.5648, 0.696], ["Ca", 0.5333, 0.7643, 0.4305], ["O", 0.6241, 0.0481, 0.7314], ["O", 0.4794, 0.9737, 0.4268], ["Ca", 0.1863, 0.0465, 0.7952], ["O", 0.0756, 0.8524, 0.6422], ["Ca", 0.4372, 0.567, 0.8346], ["Ca", 0.2642, 0.2135, 0.5561], ["Ca", 0.759, 0.1176, 0.7786], ["O", 0.5519, 0.9001, 0.5718], ["O", 0.3677, 0.6841, 0.5869], ["O", 0.105, 0.1366, 0.6926], ["O", 0.3786, 0.3766, 0.4], ["O", 0.4425, 0.7557, 0.4883], ["Ca", 0.7592, 0.2637, 0.9444], ["Zn", 0.007, 0.4467, 0.5967], ["Ca", 0.4807, 0.1528, 0.8692], ["O", 0.293, 0.9683, 0.9609], ["O", 0.8772, 0.8757, 0.9846], ["Ca", 0.9297, 0.2335, 0.5511], ["Ca", 0.2909, 0.7479, 0.7795], ["O", 0.1324, 0.6224, 0.3984], ["O", 0.5191, 0.9664, 0.893], ["O", 0.3136, 0.9596, 0.7482], ["Ca", 0.5876, 0.3671, 0.5296], ["Ca", 0.0397, 0.4204, 0.9236], ["Ca", 0.5457, 0.7515, 0.8984], ["Ca", 0.6015, 0.5857, 0.7278], ["Ca", 0.2123, 0.2991, 0.6415], ["O", 0.7522, 0.7737, 0.8829], ["O", 0.2037, 0.7162, 0.7213], ["Ca", 0.7151, 0.9753, 0.6071], ["Ca", 0.5644, 0.7404, 0.6307], ["O", 0.0892, 0.2878, 0.5903], ["Ca", 0.7779, 0.565, 0.9074], ["Ca", 0.3962, 0.2464, 0.4677], ["O", 0.9324, 0.0126, 0.8709], ["O", 0.5357, 0.2246, 0.9559], ["O", 0.7141, 0.8548, 0.6626], ["O", 0.3058, 0.7606, 0.4239], ["Ca", 0.4171, 0.4781, 0.9174], ["O", 0.0779, 0.5717, 0.5646], ["O", 0.3712, 0.421, 0.508], ["Ca", 0.6342, 0.2417, 0.698], ["O", 0.1529, 0.8413, 0.8136], ["O", 0.6946, 0.4035, 0.6569], ["Ca", 0.6418, 0.38, 0.849], ["O", 0.6326, 0.5095, 0.7957], ["O", 0.9833, 0.0699, 0.4243], ["O", 0.8773, 0.0933, 0.5955], ["Ca", 0.3319, 0.8876, 0.8641], ["Ca", 0.8198, 0.459, 0.7716], ["Ca", 0.3967, 0.7918, 0.7017], ["Ca", 0.4379, 0.4597, 0.6471], ["O", 0.4295, 0.3553, 0.8656], ["Zn", 0.9471, 0.5341, 0.8395], ["Ca", 0.948, 0.8978, 0.8127], ["O", 0.5902, 0.2133, 0.4878], ["Ca", 0.3561, 0.8973, 0.5974], ["Ca", 0.6928, 0.7109, 0.8186], ["O", 0.224, 0.5051, 0.6496], ["Ca", 0.327, 0.9223, 0.4682], ["O", 0.2214, 0.2301, 0.4274], ["Ca", 0.249, 0.2943, 0.8423], ["O", 0.0387, 0.7205, 0.9621], ["O", 0.8718, 0.879, 0.3961], ["O", 0.5879, 0.5528, 0.8846], ["O", 0.4631, 0.7796, 0.8244], ["Zn", 0.5886, 0.9823, 0.6799], ["O", 0.7882, 0.2986, 0.4175], ["Ca", 0.7423, 0.853, 0.7312], ["O", 0.2438, 0.558, 0.8098], ["Zn", 0.9817, 0.1713, 0.7317], ["O", 0.9883, 0.594, 0.8872], ["O", 0.7205, 0.0455, 0.9611], ["O", 0.4749, 0.7832, 0.9603], ["O", 0.9595, 0.271, 0.9619], ["Ca", 0.8427, 0.5786, 0.545], ["O", 0.0989, 0.2723, 0.884], ["O", 0.6965, 0.6487, 0.589], ["O", 0.7283, 0.7034, 0.4216], ["O", 0.7348, 0.913, 0.7995], ["Ca", 0.7617, 0.1484, 0.4605], ["O", 0.6677, 0.1688, 0.8365], ["O", 0.8077, 0.3616, 0.8891], ["Ca", 0.9951, 0.6749, 0.7493], ["O", 0.2637, 0.0848, 0.6044], ["Ca", 0.8862, 0.4445, 0.6886], ["O", 0.1512, 0.8528, 0.8976], ["Ca", 0.0105, 0.2714, 0.4392], ["O", 0.691, 0.5385, 0.5058], ["Ca", 0.3579, 0.5786, 0.466], ["Ca", 0.9226, 0.2316, 0.8528], ["Ca", 0.5427, 0.7094, 0.5426], ["Ca", 0.4569, 0.1659, 0.6224], ["Zn", 0.7583, 0.5199, 0.6199], ["Ca", 0.1232, 0.9119, 0.7038], ["Ca", 0.894, 0.7555, 0.6636], ["O", 0.1255, 0.1199, 0.9852], ["Ca", 0.1417, 0.6705, 0.6167], ["Ca", 0.7398, 0.2515, 0.612], ["O", 0.549, 0.7714, 0.7448], ["O", 0.3863, 0.3846, 0.9847], ["Ca", 0.1388, 0.4157, 0.776], ["O", 0.2401, 0.241, 0.7779], ["O", 0.0521, 0.486, 0.7252], ["O", 0.8946, 0.6611, 0.8049], ["O", 0.9369, 0.5619, 0.6375], ["Ca", 0.0603, 0.0557, 0.6238], ["O", 0.4903, 0.6257, 0.6773], ["O", 0.2237, 0.5196, 0.9555], ["Ca", 0.1603, 0.6782, 0.8581], ["O", 0.5895, 0.2017, 0.5725], ["Ca", 0.2448, 0.7501, 0.9446], ["O", 0.6267, 0.6225, 0.9873], ["O", 0.6359, 0.1283, 0.3973], ["O", 0.5199, 0.5467, 0.424], ["O", 0.8273, 0.2759, 0.7321], ["O", 0.8325, 0.4029, 0.5778], ["O", 0.912, 0.2335, 0.4914], ["Ca", 0.2835, 0.5064, 0.5623], ["Ca", 0.5077, 0.0009, 0.9546], ["O", 0.3604, 0.3465, 0.5969], ["O", 0.7875, 0.4652, 0.9636], ["Ca", 0.9481, 0.8165, 0.909], ["Ca", 0.7444, 0.5042, 0.4448], ["O", 0.344, 0.0876, 0.5083], ["O", 0.6422, 0.1196, 0.6492], ["O", 0.8059, 0.6044, 0.7223], ["O", 0.4455, 0.9147, 0.6541], ["Ca", 0.7225, 0.9778, 0.8656], ["Ca", 0.5382, 0.0646, 0.5299], ["Ca", 0.1254, 0.0667, 0.8999], ["O", 0.9628, 0.3894, 0.8113], ["Ca", 0.3063, 0.1606, 0.723], ["O", 0.3431, 0.6612, 0.8914], ["O", 0.2881, 0.0875, 0.8528], ["O", 0.9727, 0.0846, 0.78], ["Ca", 0.5167, 0.9339, 0.7789], ["O", 0.944, 0.8448, 0.721], ["O", 0.9599, 0.4804, 0.4265], ["O", 0.4135, 0.2707, 0.6794]]}, "structure_after_r2scan": {"lattice_angstrom": [[10.88, 0.0, 0.0], [0.0, 10.88, 0.0], [0.0, 0.0, 35.477]], "sites_fractional": [["Si", 0.9652, 0.9941, 0.3855], ["Si", 0.2705, 0.2746, 0.386], ["Si", 0.0181, 0.5261, 0.3864], ["Si", 0.2328, 0.7264, 0.3849], ["Si", 0.526, 0.0256, 0.3854], ["Si", 0.7292, 0.2379, 0.379], ["Si", 0.4777, 0.4829, 0.383], ["Si", 0.779, 0.768, 0.3828], ["Si", 0.1232, 0.3773, 0.3478], ["Si", 0.3773, 0.1293, 0.3479], ["Si", 0.124, 0.8825, 0.3508], ["Si", 0.3704, 0.6239, 0.3443], ["Si", 0.6198, 0.3801, 0.344], ["Si", 0.8699, 0.1262, 0.3422], ["Si", 0.6261, 0.8753, 0.3466], ["Si", 0.8825, 0.6281, 0.3447], ["Si", 0.0017, 0.2518, 0.3072], ["Si", 0.2506, 0.0006, 0.3093], ["Si", 0.0065, 0.7565, 0.3075], ["Si", 0.2469, 0.4971, 0.3065], ["Si", 0.4981, 0.25, 0.3064], ["Si", 0.7471, 0.9981, 0.3056], ["Si", 0.5001, 0.7504, 0.3075], ["Si", 0.7525, 0.503, 0.3072], ["Si", 0.125, 0.125, 0.2683], ["Si", 0.375, 0.375, 0.2683], ["Si", 0.125, 0.625, 0.2683], ["Si", 0.375, 0.875, 0.2683], ["Si", 0.625, 0.125, 0.2683], ["Si", 0.875, 0.375, 0.2683], ["Si", 0.625, 0.625, 0.2683], ["Si", 0.875, 0.875, 0.2683], ["Si", 0.0, 0.0, 0.23], ["Si", 0.25, 0.25, 0.23], ["Si", 0.0, 0.5, 0.23], ["Si", 0.25, 0.75, 0.23], ["Si", 0.5, 0.0, 0.23], ["Si", 0.75, 0.25, 0.23], ["Si", 0.5, 0.5, 0.23], ["Si", 0.75, 0.75, 0.23], ["Si", 0.125, 0.375, 0.1917], ["Si", 0.375, 0.125, 0.1917], ["Si", 0.125, 0.875, 0.1917], ["Si", 0.375, 0.625, 0.1917], ["Si", 0.625, 0.375, 0.1917], ["Si", 0.875, 0.125, 0.1917], ["Si", 0.625, 0.875, 0.1917], ["Si", 0.875, 0.625, 0.1917], ["Si", 0.0, 0.25, 0.1533], ["Si", 0.25, 0.0, 0.1533], ["Si", 0.0, 0.75, 0.1533], ["Si", 0.25, 0.5, 0.1533], ["Si", 0.5, 0.25, 0.1533], ["Si", 0.75, 0.0, 0.1533], ["Si", 0.5, 0.75, 0.1533], ["Si", 0.75, 0.5, 0.1533], ["Si", 0.125, 0.125, 0.115], ["Si", 0.375, 0.375, 0.115], ["Si", 0.125, 0.625, 0.115], ["Si", 0.375, 0.875, 0.115], ["Si", 0.625, 0.125, 0.115], ["Si", 0.875, 0.375, 0.115], ["Si", 0.625, 0.625, 0.115], ["Si", 0.875, 0.875, 0.115], ["Si", 0.0018, 0.9979, 0.0775], ["Si", 0.2507, 0.2502, 0.0764], ["Si", 0.0011, 0.4989, 0.0753], ["Si", 0.2502, 0.7497, 0.0756], ["Si", 0.5005, 0.0003, 0.0749], ["Si", 0.7508, 0.2482, 0.0758], ["Si", 0.4991, 0.4987, 0.0765], ["Si", 0.7498, 0.7507, 0.0774], ["Si", 0.1253, 0.37, 0.0363], ["Si", 0.3747, 0.1281, 0.0363], ["Si", 0.1252, 0.8769, 0.0375], ["Si", 0.3731, 0.6214, 0.0369], ["Si", 0.6243, 0.3735, 0.0376], ["Si", 0.8761, 0.1176, 0.0387], ["Si", 0.6287, 0.8733, 0.0369], ["Si", 0.8731, 0.6278, 0.0387], ["Si", 0.0175, 0.2199, 0.0002], ["Si", 0.2296, 0.0212, 0.9983], ["Si", 0.9788, 0.7694, 0.0005], ["Si", 0.2694, 0.475, 0.9978], ["Si", 0.483, 0.2716, 0.9969], ["Si", 0.7751, 0.9786, 0.9976], ["Si", 0.5218, 0.7254, 0.0002], ["Si", 0.73, 0.5216, 0.0015], ["Zn", 0.1772, 0.5499, 0.6985], ["Ca", 0.5325, 0.7606, 0.4277], ["O", 0.6237, 0.0327, 0.731], ["O", 0.4793, 0.9709, 0.4257], ["Ca", 0.1818, 0.0371, 0.7967], ["O", 0.0663, 0.8329, 0.6432], ["Ca", 0.4282, 0.5627, 0.8361], ["Ca", 0.2622, 0.194, 0.5575], ["Ca", 0.7553, 0.106, 0.7795], ["O", 0.5595, 0.888, 0.57], ["O", 0.3904, 0.6633, 0.5868], ["O", 0.1044, 0.1251, 0.6939], ["O", 0.3788, 0.3775, 0.3988], ["O", 0.4518, 0.7484, 0.4874], ["Ca", 0.7528, 0.2607, 0.9466], ["Zn", 0.0083, 0.4222, 0.5967], ["Ca", 0.4723, 0.1454, 0.8706], ["O", 0.2872, 0.9716, 0.9591], ["O", 0.8776, 0.8736, 0.9835], ["Ca", 0.9287, 0.2134, 0.5494], ["Ca", 0.2849, 0.7422, 0.7806], ["O", 0.1301, 0.6225, 0.3972], ["O", 0.5131, 0.9598, 0.894], ["O", 0.3106, 0.9476, 0.7494], ["Ca", 0.5935, 0.357, 0.5276], ["Ca", 0.0419, 0.4214, 0.928], ["Ca", 0.5415, 0.7469, 0.9003], ["Ca", 0.599, 0.5732, 0.7304], ["Ca", 0.2066, 0.2796, 0.6438], ["O", 0.7477, 0.7681, 0.8835], ["O", 0.2016, 0.7048, 0.7218], ["Ca", 0.7193, 0.9472, 0.6076], ["Ca", 0.5649, 0.7141, 0.6317], ["O", 0.0833, 0.2592, 0.5923], ["Ca", 0.7725, 0.5565, 0.9069], ["Ca", 0.3982, 0.2353, 0.4676], ["O", 0.9254, 0.008, 0.8728], ["O", 0.5328, 0.2211, 0.9565], ["O", 0.713, 0.8342, 0.664], ["O", 0.3063, 0.7553, 0.4239], ["Ca", 0.4141, 0.4743, 0.9184], ["O", 0.0858, 0.548, 0.5659], ["O", 0.3835, 0.4133, 0.5076], ["Ca", 0.6356, 0.2225, 0.6971], ["O", 0.1453, 0.8325, 0.8145], ["O", 0.6993, 0.3816, 0.6555], ["Ca", 0.6308, 0.3704, 0.8487], ["O", 0.6286, 0.4992, 0.7956], ["O", 0.9772, 0.0724, 0.4233], ["O", 0.8746, 0.0687, 0.5924], ["Ca", 0.3251, 0.8806, 0.8658], ["Ca", 0.8179, 0.4478, 0.7729], ["Ca", 0.3958, 0.7756, 0.7023], ["Ca", 0.4331, 0.4401, 0.6487], ["O", 0.4211, 0.3496, 0.867], ["Zn", 0.9454, 0.5172, 0.8412], ["Ca", 0.9419, 0.8912, 0.8158], ["O", 0.5941, 0.2007, 0.4871], ["Ca", 0.3658, 0.8752, 0.5957], ["Ca", 0.6874, 0.6994, 0.8209], ["O", 0.222, 0.486, 0.6523], ["Ca", 0.333, 0.9128, 0.4683], ["O", 0.2231, 0.2312, 0.4271], ["Ca", 0.2406, 0.2859, 0.8451], ["O", 0.0356, 0.7127, 0.9627], ["O", 0.8719, 0.8789, 0.3952], ["O", 0.5826, 0.5498, 0.883], ["O", 0.4546, 0.7739, 0.8248], ["Zn", 0.5887, 0.9633, 0.6796], ["O", 0.7854, 0.299, 0.4168], ["Ca", 0.7406, 0.8419, 0.733], ["O", 0.2348, 0.5519, 0.8109], ["Zn", 0.9801, 0.1579, 0.7327], ["O", 0.9834, 0.5838, 0.8883], ["O", 0.718, 0.0404, 0.9602], ["O", 0.4679, 0.7813, 0.9611], ["O", 0.9535, 0.2694, 0.9625], ["Ca", 0.8486, 0.5615, 0.5447], ["O", 0.0949, 0.2676, 0.8879], ["O", 0.7088, 0.6362, 0.5899], ["O", 0.7287, 0.7043, 0.4208], ["O", 0.7314, 0.9019, 0.8006], ["Ca", 0.7656, 0.1435, 0.458], ["O", 0.6546, 0.158, 0.8353], ["O", 0.7925, 0.352, 0.8892], ["Ca", 0.9938, 0.6625, 0.7518], ["O", 0.2654, 0.0582, 0.6034], ["Ca", 0.8854, 0.4259, 0.6896], ["O", 0.1427, 0.8472, 0.8988], ["Ca", 0.0115, 0.2715, 0.4382], ["O", 0.6946, 0.5336, 0.5058], ["Ca", 0.3688, 0.5704, 0.4657], ["Ca", 0.9186, 0.2245, 0.8572], ["Ca", 0.5564, 0.6965, 0.5408], ["Ca", 0.4549, 0.1484, 0.6225], ["Zn", 0.7634, 0.4992, 0.6191], ["Ca", 0.1175, 0.8986, 0.704], ["Ca", 0.8892, 0.7318, 0.6668], ["O", 0.1215, 0.1195, 0.9844], ["Ca", 0.1299, 0.6471, 0.6194], ["Ca", 0.7389, 0.2301, 0.6104], ["O", 0.5478, 0.7595, 0.7456], ["O", 0.3849, 0.3821, 0.9847], ["Ca", 0.1368, 0.4027, 0.7777], ["O", 0.2401, 0.2298, 0.7795], ["O", 0.0489, 0.4733, 0.7272], ["O", 0.8869, 0.6412, 0.806], ["O", 0.9411, 0.5396, 0.638], ["Ca", 0.0583, 0.0333, 0.6211], ["O", 0.4868, 0.6057, 0.6793], ["O", 0.224, 0.5179, 0.9562], ["Ca", 0.1525, 0.6725, 0.86], ["O", 0.5828, 0.1968, 0.5722], ["Ca", 0.2404, 0.7468, 0.9462], ["O", 0.6239, 0.6211, 0.9862], ["O", 0.6358, 0.127, 0.3962], ["O", 0.526, 0.5431, 0.4225], ["O", 0.8256, 0.2617, 0.7324], ["O", 0.8346, 0.3843, 0.5765], ["O", 0.9127, 0.2282, 0.4903], ["Ca", 0.2949, 0.4923, 0.5625], ["Ca", 0.5037, 0.9984, 0.9559], ["O", 0.3516, 0.3281, 0.5989], ["O", 0.7852, 0.4645, 0.9633], ["Ca", 0.9402, 0.8145, 0.9118], ["Ca", 0.7468, 0.5047, 0.4433], ["O", 0.3465, 0.0786, 0.5084], ["O", 0.6429, 0.0986, 0.648], ["O", 0.8053, 0.5886, 0.722], ["O", 0.4479, 0.8909, 0.6533], ["Ca", 0.7146, 0.9722, 0.8671], ["Ca", 0.5416, 0.0559, 0.5298], ["Ca", 0.1236, 0.0612, 0.9044], ["O", 0.9618, 0.3733, 0.8126], ["Ca", 0.3056, 0.1475, 0.7248], ["O", 0.3381, 0.6582, 0.892], ["O", 0.2788, 0.0806, 0.8549], ["O", 0.97, 0.071, 0.7807], ["Ca", 0.5144, 0.9225, 0.7798], ["O", 0.9411, 0.8295, 0.7226], ["O", 0.9598, 0.4791, 0.4254], ["O", 0.414, 0.2515, 0.6798]]}, "definitions": "The barrier for holes is the channel's valence edge less the insulator's, and that for electrons is the insulator's conduction edge less the channel's. By our own rule, the glass's valence edge passes over one filled level for every 20 anions, which in oxides usually puts it 0.2 to 0.7 eV under the highest, and with nitrogen can put it further. Its conduction edge passes over up to as many empty levels that are spread over fewer than ten atoms.", "run_times": ["r²SCAN and HSE06 on the channel's crystal in our DFT code (8 atoms): 26 s on 16 vCPUs (Intel Xeon).", "melt, quench and vibrations of the glass with PET-MAD, 6 runs (114 atoms): 795 to 2,146 s each on 4 vCPUs (AMD EPYC, Intel Xeon).", "r²SCAN relaxation of the glass in our DFT code, 6 runs (114 atoms): 209 to 789 s each on 16 vCPUs (AMD EPYC, Intel Xeon).", "levels of the glass in our DFT code, once with HSE06 and twice with dielectric-dependent PBE0, 6 runs (114 atoms): 327 to 732 s each on 16 vCPUs (AMD EPYC, Intel Xeon).", "melt and quench of the insulator on the channel with PET-MAD, 10 runs (230 atoms): 686 to 2,112 s each on 16 vCPUs (AMD EPYC, Intel Xeon).", "r²SCAN relaxation of the stack in our DFT code, 10 runs (230 atoms): 147 to 583 s each on 16 vCPUs (AMD EPYC, Intel Xeon)."]}